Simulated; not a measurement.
{"material": "Cmcm TiSi₂(010) on Cmcm NbB(010)", "family": "joints between two conductors", "design": {"substrate": "NbB", "film": "TiSi2 Cmcm", "fit": 1}, "method": "One abrupt interface between two stoichiometric slabs in vacuum, at 0 K, with the film strained to the substrate. Indices are on the axes of each space group's standard setting. Each crystal was relaxed beforehand in r²SCAN+rVV10 in VASP. The learned potential PET-MAD ranked its faces and endings, and with D3 chose the arrangement, and but for magnetic metals and some other magnets set the film's thinning and inner displacements and each slab's far face, which DFT holds as they are. r²SCAN+rVV10 in our DFT code (PAW, 480 eV, dipole correction) relaxed up to 6 Å on each side of the interface, and the same atoms of each slab alone, for up to three pairs of endings. The values are those of the pair with the highest work of separation less the cost of its two cuts, which is the potential's less what the bare slabs gain in DFT. That pair's bare film is then compared, by its shape, with a table, made once beforehand, of the substrates that this library's calculations relaxed for the same cut of its face. Here the most like of them lies clearly above the lowest in a cell that tiles this one, of those with no more paired anions. So the film is also started from that lowest slab, strained to fit, and relaxed and run in the same way as the search's. It ends 0.31 J/m² lower, so the work of separation, the film's bare levels and the contact potential are that film's.", "check_against_measurements": {"summary": "The works were compared with published values for 30 pairs. The 6 pairs of solid elements, whose values rest on estimated surface energies, were 0.27 J/m² off (root mean square), but the 24 of a metal on a carbide, nitride or boride, mostly measured as liquid drops and then raised by 28% (the median by which the solid metals' calculated surface energies exceed their liquids' measured surface tensions), were 1.3 J/m² too high on average, and their differences hardly beat predicting none (1.15 against 1.26 J/m²). The work functions of 41 faces, nearly all of elements, were 0.31 eV off, and 0.11 eV too low on average. Works between other compounds, and the distance, are unchecked. About a fifth of the library was added after this comparison: most of its magnets, ordered alloys and semimetals, every crystal of over 24 atoms, and those with Pr, Nd or a noble gas.", "properties": {"work of separation": {"bar": "missed, with an error in a change of 1.18 J/m², against a bar of 0.45 and 1.44 for predicting no change", "least_change_taken_as_resolved": "1.45 J/m²"}, "contact potential": {"bar": "missed, with an error in a change of 0.41 eV, against a bar of 0.30 and 0.82 for predicting no change", "least_change_taken_as_resolved": "0.45 eV"}}}, "warnings": ["Nothing tests how far the two crystals would react in time, or whether this interface could be grown. Other faces, endings or oxygen contents can give very different values."], "caution": "Some of these results are doubtful; see the notes after them.", "substrate": {"formula": "NbB", "space_group": "Cmcm", "lattice_lengths_A": [3.292, 8.725, 3.164], "face": "(010)", "cells_in_the_ending": 1, "outer_planes_before_relaxing": "Nb, B at 0.8 Å, B at 1.8 Å, Nb at 2.5 Å", "on_the_relaxed_bare_face": "each element's outermost atom lies at a depth of 0.0 Å for Nb and 0.8 Å for B", "bare_work_function_eV": 4.12}, "film": {"formula": "TiSi2", "space_group": "Cmcm", "lattice_lengths_A": [3.522, 13.501, 3.563], "face": "(010)", "cells_in_the_ending": 1, "outer_planes_before_relaxing": "Si₂, Ti at 2.0 Å, Si at 2.6 Å", "on_the_relaxed_bare_face": "each element's outermost atom lies at a depth of 0.0 Å for Si and 2.9 Å for Ti", "note": "The lattice lengths are the unstrained crystal's, and the bare levels the strained film's.", "bare_work_function_eV": 4.95}, "fit": "4 cells of TiSi₂(010) on 5 of NbB(010), with [100] along [10-2], in 52.1 Å² and 108 atoms; the film is strained by +3.6% and +0.1% in the plane and −0.7% along its normal", "values": {"work_of_separation_J_per_m2": 4.06, "shortest_distance_across_A": 2.57, "contact_potential_eV": 0.82}, "standard_errors": {"work_of_separation_J_per_m2": 0.07, "shortest_distance_across_A": 0.14, "contact_potential_eV": 0.36}, "definitions": {"work_of_separation_J_per_m2": "The energy to part the interface into two relaxed slabs, with the film still strained.", "shortest_distance_across_A": "The shortest distance between an atom of the substrate and one of the film.", "contact_potential_eV": "The film's work function less the substrate's, on the bare faces that join.", "standard_errors": "Rough allowances for tied endings or joined cells, a field in a slab, charge in r²SCAN's bands or a semimetal's gap on the k-mesh. They aren't statistical, and leave out the method's own error."}, "search": ["the learned potential PET-MAD, with D3's dispersion, relaxed 30 placings of 3 pairs of endings, and has a work of separation of 4.29 J/m² for this one, against its own bare slabs", "NbB ends, before relaxing and in one cell of its face, in Nb, B at 0.8 Å, B at 1.8 Å, Nb at 2.5 Å", "TiSi₂ ends, before relaxing and in one cell of its face, in Si₂, Ti at 2.0 Å, Si at 2.6 Å"], "other_endings": ["with TiSi₂ ending in Si, Ti at 0.6 Å, Si₂ at 2.6 Å, the search's own cells rank 0.09 J/m² behind in the same DFT, and that pair was taken no further", "with TiSi₂ ending in Ti, Si at 0.6 Å, Si at 2.2 Å, Ti at 2.8 Å, the search's own cells rank 0.16 J/m² behind in the same DFT, and that pair was taken no further", "another pair of endings ties with the first, in this ranking or in the potential's alone, so its values could have come first"], "bonding": "shortest distance across 2.57 Å (Si–Nb, the film's atom first); contacts within 1.17 times their covalent radii and 0.7 Å of both atoms' shortest: Si–Nb 30.7 per nm² at 2.57–2.90 Å", "structure": {"cell_A": [[-6.328, 3.292, 0.0], [-3.164, -6.584, 0.0], [0.0, 0.0, 38.4]], "symbols": "Nb B B Nb Nb B B Nb Nb B B Nb Nb B B Nb Nb B B Nb Nb B B Nb Nb B B Nb Nb B B Nb Nb B B Nb Nb B B Nb Nb B B Nb Nb B B Nb Nb B B Nb Nb B B Nb Nb B B Nb Ti Si Si Ti Si Si Ti Si Si Ti Si Si Ti Si Si Ti Si Si Ti Si Si Ti Si Si Ti Si Si Ti Si Si Ti Si Si Ti Si Si Ti Si Si Ti Si Si Ti Si Si Ti Si Si", "substrate_atoms": 60, "positions_from_the_learned_potential_A": [[-5.54, -3.29, 6.94], [-3.96, -1.65, 7.67], [-5.54, -1.65, 8.66], [-3.95, -3.29, 9.42], [-5.54, -1.65, 11.23], [-3.96, -0.0, 11.99], [-5.54, -3.29, 13.01], [-3.95, -1.65, 13.76], [-5.55, -3.29, 15.6], [-3.96, -1.62, 16.35], [-5.54, -1.61, 17.28], [-3.87, 0.05, 18.18], [-5.54, -0.0, 6.94], [-3.96, 1.64, 7.67], [-5.54, 1.64, 8.66], [-3.95, -0.0, 9.42], [-5.54, 1.65, 11.23], [-7.12, -3.29, 11.99], [-5.54, 0.0, 13.01], [-3.95, 1.64, 13.76], [-5.54, -0.0, 15.59], [-3.95, 1.66, 16.36], [-5.53, 1.61, 17.28], [-7.12, -3.29, 18.27], [-2.38, -3.29, 6.94], [-0.79, -1.65, 7.67], [-2.37, -1.65, 8.66], [-7.12, -0.0, 9.42], [-2.37, -1.65, 11.23], [-0.79, -0.0, 11.99], [-2.37, -3.29, 13.01], [-7.12, 1.65, 13.76], [-2.38, -3.3, 15.58], [-7.12, 1.62, 16.35], [-2.37, -1.65, 17.28], [-0.74, -0.09, 18.16], [-2.38, -0.0, 6.94], [-3.96, -4.94, 7.67], [-5.54, -4.94, 8.66], [-0.79, -0.0, 9.42], [-5.54, -4.94, 11.23], [-3.96, -3.29, 11.99], [-2.37, 0.0, 13.01], [-3.95, -4.94, 13.76], [-2.36, 0.01, 15.58], [-3.95, -4.94, 16.38], [-5.52, -4.94, 17.29], [-4.01, -3.21, 18.16], [-8.7, -3.29, 6.94], [-7.12, -1.65, 7.67], [-2.37, -4.94, 8.66], [-7.12, -3.29, 9.42], [-2.37, -4.94, 11.23], [-7.12, -0.0, 11.99], [-8.7, -3.29, 13.01], [-7.12, -1.65, 13.76], [-8.69, -3.3, 15.6], [-7.13, -1.66, 16.36], [-2.39, -4.94, 17.29], [-7.2, -0.05, 18.18], [-6.32, 2.46, 31.46], [-3.95, -4.95, 31.28], [-1.58, -0.01, 29.57], [-8.7, -2.48, 28.95], [-6.32, 2.46, 27.01], [-3.95, -4.94, 26.99], [-1.58, -0.0, 25.02], [-8.69, -2.46, 24.45], [-3.18, 0.83, 22.87], [-3.95, -4.94, 22.28], [-1.98, 0.11, 20.39], [-8.84, -2.71, 20.31], [-7.91, -0.83, 31.46], [-2.37, -1.65, 31.28], [-3.16, -3.3, 29.57], [-7.11, 0.81, 28.95], [-7.9, -0.83, 27.01], [-2.37, -1.65, 26.99], [-3.16, -3.3, 25.02], [-7.11, 0.8, 24.45], [-4.74, -2.49, 22.91], [-2.36, -1.65, 22.34], [-2.76, -3.41, 20.4], [-7.03, 1.27, 20.38], [-3.16, 0.81, 31.46], [-7.12, -3.3, 31.28], [-4.74, 1.64, 29.57], [-5.53, -4.12, 28.95], [-3.16, 0.82, 27.01], [-7.11, -3.3, 26.99], [-4.74, 1.64, 25.02], [-5.54, -4.13, 24.44], [-6.32, 2.48, 22.92], [-7.11, -3.29, 22.26], [-4.58, 1.54, 20.32], [-5.39, -3.9, 20.31], [-4.74, -2.48, 31.46], [-5.53, -0.01, 31.28], [-6.32, -1.65, 29.57], [-3.95, -0.83, 28.95], [-4.74, -2.47, 27.01], [-5.53, -0.0, 26.99], [-6.32, -1.65, 25.02], [-3.95, -0.81, 24.45], [-7.89, -0.83, 22.87], [-5.53, -0.0, 22.29], [-6.48, -1.53, 20.31], [-4.03, -1.29, 20.38]], "relaxed_positions_A": [[-5.54, -3.29, 6.94], [-3.96, -1.65, 7.67], [-5.54, -1.65, 8.66], [-3.95, -3.29, 9.42], [-5.54, -1.65, 11.23], [-3.96, 0.0, 11.99], [-5.54, -3.29, 13.01], [-3.96, -1.65, 13.76], [-5.54, -3.29, 15.61], [-3.96, -1.63, 16.4], [-5.55, -1.61, 17.3], [-3.87, 0.05, 18.21], [-5.54, -0.0, 6.94], [-3.96, 1.64, 7.67], [-5.54, 1.64, 8.66], [-3.95, -0.0, 9.42], [-5.54, 1.65, 11.23], [-7.12, -3.29, 11.99], [-5.54, 0.0, 13.01], [-3.95, 1.65, 13.76], [-5.54, -0.0, 15.61], [-3.95, 1.66, 16.39], [-5.52, 1.61, 17.3], [-7.12, -3.29, 18.26], [-2.38, -3.29, 6.94], [-0.79, -1.65, 7.67], [-2.37, -1.65, 8.66], [-7.12, -0.0, 9.42], [-2.37, -1.65, 11.23], [-0.79, 0.0, 11.99], [-2.37, -3.29, 13.01], [-7.12, 1.65, 13.76], [-2.38, -3.3, 15.61], [-7.12, 1.63, 16.4], [-2.37, -1.65, 17.3], [-0.73, -0.08, 18.18], [-2.38, -0.0, 6.94], [-3.96, -4.94, 7.67], [-5.54, -4.94, 8.66], [-0.79, -0.0, 9.42], [-5.54, -4.94, 11.23], [-3.96, -3.29, 11.99], [-2.37, 0.0, 13.01], [-3.96, -4.94, 13.76], [-2.37, 0.0, 15.61], [-3.95, -4.94, 16.41], [-5.51, -4.94, 17.3], [-4.01, -3.21, 18.18], [-8.7, -3.29, 6.94], [-7.12, -1.65, 7.67], [-2.37, -4.94, 8.66], [-7.12, -3.29, 9.42], [-2.37, -4.94, 11.23], [-7.12, 0.0, 11.99], [-8.7, -3.29, 13.01], [-7.12, -1.65, 13.76], [-8.7, -3.3, 15.61], [-7.13, -1.66, 16.39], [-2.39, -4.94, 17.3], [-7.21, -0.05, 18.21], [-6.33, 2.46, 31.48], [-3.95, -4.94, 31.3], [-1.58, -0.0, 29.59], [-8.7, -2.48, 28.97], [-6.32, 2.47, 27.02], [-3.95, -4.94, 27.01], [-1.58, -0.0, 25.04], [-8.69, -2.45, 24.48], [-3.17, 0.82, 22.91], [-3.95, -4.94, 22.32], [-2.01, 0.12, 20.41], [-8.83, -2.72, 20.33], [-7.91, -0.83, 31.48], [-2.37, -1.65, 31.3], [-3.16, -3.29, 29.59], [-7.12, 0.82, 28.97], [-7.91, -0.83, 27.02], [-2.37, -1.65, 27.01], [-3.16, -3.29, 25.04], [-7.11, 0.82, 24.48], [-4.73, -2.48, 22.91], [-2.37, -1.65, 22.38], [-2.72, -3.42, 20.41], [-7.01, 1.31, 20.38], [-3.16, 0.82, 31.48], [-7.12, -3.3, 31.3], [-4.74, 1.64, 29.59], [-5.54, -4.12, 28.97], [-3.16, 0.82, 27.02], [-7.11, -3.29, 27.01], [-4.74, 1.64, 25.04], [-5.54, -4.13, 24.48], [-6.33, 2.48, 22.91], [-7.12, -3.29, 22.32], [-4.53, 1.54, 20.36], [-5.4, -3.87, 20.33], [-4.74, -2.47, 31.48], [-5.54, -0.0, 31.3], [-6.33, -1.65, 29.59], [-3.95, -0.83, 28.97], [-4.74, -2.47, 27.02], [-5.53, -0.0, 27.01], [-6.32, -1.65, 25.04], [-3.95, -0.82, 24.49], [-7.89, -0.82, 22.9], [-5.53, -0.0, 22.33], [-6.53, -1.54, 20.36], [-4.05, -1.31, 20.38]], "largest_force_eV_per_A": 0.023}, "notes_on_the_results": {"warnings": ["Alone, the slab of TiSi₂ has rearranged, moving an atom of Si by 2.1 Å. Its bare levels are that slab's, and the work is measured against it.", "The joined cell is the search's own, and wasn't started again from the lower bare film, so it may not be the lowest. A lower one would have a higher work, and could have another line-up and dipole.", "The comparison with measurements had each search's own bare slabs and joined cell, so it doesn't test a work that is found this way."]}, "run_times": ["structure search with the learned potential PET-MAD and D3 (108 atoms): 135 s on 16 vCPUs (AMD EPYC).", "r²SCAN+rVV10 relaxation of a slab in our DFT code, 7 runs (48 to 108 atoms): 43 to 128 s each on 16 vCPUs (AMD EPYC).", "r²SCAN+rVV10 single point of a slab in our DFT code, 7 runs (48 to 108 atoms): 40 to 291 s each on 16 vCPUs (AMD EPYC).", "r²SCAN+rVV10 relaxation of the film that starts from the table's slab in our DFT code (48 atoms): 146 s on 16 vCPUs (Intel Xeon).", "r²SCAN+rVV10 single point of the film that starts from the table's slab in our DFT code (48 atoms): 108 s on 16 vCPUs (Intel Xeon)."]}